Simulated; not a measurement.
{"formula": "C10H6Br6HgN2", "space_group": "C2/m", "property": "Bader charges", "method": {"name": "r²SCAN+rVV10, with Bader's analysis of the density", "program": "our DFT code", "known_error": "In our tests on over 100 crystals, our DFT code's and VASP's mean charges of an element differed by 0.01 e in the median, and by about 0.3 e at most, in perchlorates, where our DFT code's match a calculation with all the electrons."}, "notes": ["Sites are numbered by element in the order of the structure's list, and are given only where an element's atoms differ by 0.05 e or more.", "A Bader charge is not an oxidation state: in a salt it's usually smaller, and in an alloy it also counts how the atoms share the space.", "Our own script averages the atoms' charges, and gives any maximum of the density on a bond between two like atoms of a non-metal or metalloid to those atoms.", "The values leave out spin–orbit coupling.", "The remaining notes are on the crystal's structure and ground state.", "The gap in r²SCAN+rVV10 is typically 20 to 30% too narrow, by our tests."], "values": {"mean_charges_e": {"Hg": 0.86, "C": 0.21, "N": -1.29, "H": 0.13, "Br": -0.2}, "charges_of_unlike_sites_e": {"C1": 0.05, "C2": 0.05, "C3": 0.59, "C4": -0.09, "C5": 0.6, "C6": -0.09, "Br1": -0.5, "Br2": -0.51, "Br3": -0.04, "Br4": -0.04}, "mean_basin_volumes_Å3": {"Hg": 19.9, "C": 10.1, "N": 13.9, "H": 5.8, "Br": 35.9}}, "structure": {"cell": {"a": 20.134, "b": 20.606, "c": 3.912, "beta": 100.02}, "sites": [["Hg", "2a", 0, 0, 0], ["Hg", "2b", 0, 0.5, 0], ["C", "4g", 0, 0.2463, 0], ["C", "4i", 0.2503, 0, 0.88], ["C", "8j", 0.0537, 0.3488, 0.1653], ["C", "8j", 0.0548, 0.2815, 0.1687], ["C", "8j", 0.1548, 0.0563, 0.0324], ["C", "8j", 0.218, 0.0574, 0.9361], ["N", "4g", 0, 0.3809, 0], ["N", "4i", 0.1244, 0, 0.0737], ["H", "4g", 0, 0.1938, 0], ["H", "4i", 0.2987, 0, 0.7945], ["H", "8j", 0.0955, 0.3776, 0.2967], ["H", "8j", 0.1278, 0.1004, 0.0712], ["Br", "4h", 0, 0.0959, 0.5], ["Br", "4i", 0.3994, 0, 0.4221], ["Br", "8j", 0.1316, 0.2376, 0.406], ["Br", "8j", 0.2399, 0.3626, 0.1288]], "relaxed_in": "r²SCAN+rVV10", "starting_structure": "a measured one from the Crystallography Open Database"}, "ground_state": {"method": "r²SCAN+rVV10", "program": "our DFT code", "energy_above_hull_meV_per_atom": 281, "magnetic_order": "none"}, "notes_on_the_results": {"notes": ["The remaining notes are on the crystal's structure and ground state.", "Its volume ends 6% smaller than in the measured structure from which it began. The calculation leaves out thermal and zero-point expansion.", "The crystal's relaxation began in space group P-1 with 50 atoms in the primitive cell, and ended within 0.03 Å of the higher symmetry of space group C2/m."]}, "run_times": {"this_property": ["Our DFT code, r²SCAN+rVV10 single point with Bader charges (50 atoms, 56 k-points): 43 s on 16 vCPUs (AMD EPYC)."]}}